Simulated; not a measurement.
{"material": "amorphous Zr₀.₇Si₀.₃O₂ on SiGe", "family": "amorphous insulators on silicon, germanium and other cubic channels", "design": {"channel": "SiGe", "host": "Zr", "guest": "Si", "share": 0.3, "nitrogen": 0}, "what": "one periodic stack of amorphous Zr₀.₇Si₀.₃O₂ and SiGe(001), with two interfaces", "formula": "Zr28Ge44O96Si56", "method": "A stack is periodic, with two abrupt interfaces on SiGe(001), and has no native oxide, interlayer, hydrogen or fixed charge. The insulator has just enough extra anions to take the electrons of the faces' cut bonds. The channel is an unstrained, ordered cell of eight atoms, and not a random alloy. The insulator was melted and quenched between the faces by the learned potential PET-MAD, with every mass set to 25 u, under restraints that keep the channel whole, its back bonds free of anions, the anions apart and the film unpolarised. Then r²SCAN relaxed it for up to about eight steps at one k-point, with the channel's inner planes held, and lined up the two sides by the potentials at their atoms. The insulator's edges are medians over 6 cells of the glass alone, which PET-MAD quenched and r²SCAN relaxed. They are from PBE0 with 1/ε∞ of exact exchange, in one snapshot of PET-MAD's zero-point and 300 K vibrations. The channel's edges are HSE06's at r²SCAN's lattice, with the valence edge raised as spin–orbit coupling raises r²SCAN's. The code is our DFT code, but for the channel's lattice and spin–orbit shift and the glass's ε∞, which are VASP's.", "check_against_measurements": {"summary": "This method failed its check, against internal photoemission from one group on 12 channels and photoemission from seven groups on silicon. Between channels, a change in the insulator's conduction edge over the channel's valence edge was 0.68 eV off (root mean square), where 0.5 was allowed and predicting no change gives 0.70. A change of insulator was 0.69 eV off for electrons, against 0.64, and 0.87 for holes, against 0.92. Without silica, both were about twice as far off as predicting no change. Against internal photoemission, the conduction edges of insulators other than silica lay 0.5 eV too low on silicon, on average, and 0.5 eV too high on germanium. Barriers for holes were 0.7 eV too high on average, and Al₂O₃'s and HfO₂'s on silicon 0.9 to 2.3 eV too high. Nine of the alloy channels weren't compared, SiGe among them. The channel's gap, which the barrier for electrons subtracts, is unchecked, as are the density, the permittivity and the bonds.", "properties": {}}, "caveats": ["The potential feels no long-range field, and it sets where the ions near the interface end up, and so the interface's dipole. Melting eight pairs again in r²SCAN moved their mean barriers by up to 0.7 eV, and the standard errors leave that out.", "A stack has a gap if r²SCAN gives it over 0.3 eV at its one k-point. The others are averaged in, and the mean is unsound if they are the majority.", "By our own rule, a cell is partly crystallised if its cations' strongest Bragg peak is over half a perfect crystal's. Glassy ones have 0.15 to 0.4 of it, and some lie between.", "The hybrid's gaps of these glasses can miss those of real films by about 2 eV either way. Silica's is 9.9 eV against a measured 8.9 (Afanas'ev and Stesmans, 2000)."], "this_stack": {"electron_barrier_ev": 1.824, "hole_barrier_ev": 3.519, "r2scan_gap_at_one_k_point_ev": 0.537}, "mean_of_all_stacks": {"electron_barrier_ev": 1.697, "hole_barrier_ev": 3.646, "percent_with_a_gap": 90.0}, "partly_crystallised": false, "strongest_bragg_peak_of_the_cations": 0.224, "mean_atom_of_the_channel_faces": {"bonds_to_insulator_anions": 2.0, "bonds_to_insulator_cations": 0.0, "bonds_along_the_face": 0.0, "share_with_under_four_bonds": 0.062}, "largest_force_left_ev_angstrom": 0.337, "quench_ps": 13.8, "structure_from_learned_potential": {"lattice_angstrom": [[11.106, 0.0, 0.0], [0.0, 11.106, 0.0], [0.0, 0.0, 30.669]], "sites_fractional": [["Si", 0.0182, 0.0097, 0.4515], ["Ge", 0.2405, 0.2188, 0.4509], ["Si", 0.0283, 0.4691, 0.4602], ["Ge", 0.2144, 0.7282, 0.4503], ["Si", 0.498, 0.986, 0.4572], ["Ge", 0.7718, 0.2744, 0.4593], ["Si", 0.5248, 0.5134, 0.4582], ["Ge", 0.7502, 0.7142, 0.4522], ["Si", 0.1293, 0.3638, 0.4056], ["Ge", 0.3927, 0.1164, 0.4072], ["Si", 0.1127, 0.8714, 0.4043], ["Ge", 0.3792, 0.6176, 0.4121], ["Si", 0.6252, 0.3766, 0.4094], ["Ge", 0.8756, 0.1271, 0.4104], ["Si", 0.627, 0.8684, 0.4115], ["Ge", 0.8949, 0.6002, 0.4077], ["Si", 0.0005, 0.2462, 0.3622], ["Ge", 0.249, 0.999, 0.3631], ["Si", 0.9964, 0.7429, 0.3614], ["Ge", 0.2494, 0.4999, 0.3634], ["Si", 0.5065, 0.2511, 0.3633], ["Ge", 0.7456, 0.9999, 0.365], ["Si", 0.5014, 0.7481, 0.3649], ["Ge", 0.7469, 0.5, 0.3624], ["Si", 0.1223, 0.125, 0.3169], ["Ge", 0.3778, 0.375, 0.3169], ["Si", 0.1223, 0.625, 0.3169], ["Ge", 0.3778, 0.875, 0.3169], ["Si", 0.6223, 0.125, 0.3169], ["Ge", 0.8778, 0.375, 0.3169], ["Si", 0.6223, 0.625, 0.3169], ["Ge", 0.8778, 0.875, 0.3169], ["Si", 0.0027, 0.0, 0.2716], ["Ge", 0.2472, 0.25, 0.2716], ["Si", 0.0027, 0.5, 0.2716], ["Ge", 0.2472, 0.75, 0.2716], ["Si", 0.5027, 0.0, 0.2716], ["Ge", 0.7472, 0.25, 0.2716], ["Si", 0.5027, 0.5, 0.2716], ["Ge", 0.7472, 0.75, 0.2716], ["Si", 0.1223, 0.375, 0.2263], ["Ge", 0.3778, 0.125, 0.2263], ["Si", 0.1223, 0.875, 0.2263], ["Ge", 0.3778, 0.625, 0.2263], ["Si", 0.6223, 0.375, 0.2263], ["Ge", 0.8778, 0.125, 0.2263], ["Si", 0.6223, 0.875, 0.2263], ["Ge", 0.8778, 0.625, 0.2263], ["Si", 0.0027, 0.25, 0.1811], ["Ge", 0.2472, 0.0, 0.1811], ["Si", 0.0027, 0.75, 0.1811], ["Ge", 0.2472, 0.5, 0.1811], ["Si", 0.5027, 0.25, 0.1811], ["Ge", 0.7472, 0.0, 0.1811], ["Si", 0.5027, 0.75, 0.1811], ["Ge", 0.7472, 0.5, 0.1811], ["Si", 0.1223, 0.125, 0.1358], ["Ge", 0.3778, 0.375, 0.1358], ["Si", 0.1223, 0.625, 0.1358], ["Ge", 0.3778, 0.875, 0.1358], ["Si", 0.6223, 0.125, 0.1358], ["Ge", 0.8778, 0.375, 0.1358], ["Si", 0.6223, 0.625, 0.1358], ["Ge", 0.8778, 0.875, 0.1358], ["Si", 0.006, 0.0008, 0.0912], ["Ge", 0.2482, 0.247, 0.0893], ["Si", 0.0048, 0.5032, 0.0896], ["Ge", 0.2483, 0.7444, 0.0911], ["Si", 0.5052, 0.0018, 0.0885], ["Ge", 0.7526, 0.2431, 0.0894], ["Si", 0.5071, 0.5001, 0.0906], ["Ge", 0.747, 0.7476, 0.0884], ["Si", 0.1287, 0.3799, 0.0449], ["Ge", 0.3765, 0.1233, 0.0422], ["Si", 0.1201, 0.869, 0.0484], ["Ge", 0.3866, 0.629, 0.0457], ["Si", 0.629, 0.3747, 0.0466], ["Ge", 0.8933, 0.1253, 0.0432], ["Si", 0.6297, 0.88, 0.0421], ["Ge", 0.883, 0.627, 0.043], ["Si", 0.9979, 0.2725, 0.9995], ["Ge", 0.2583, 0.9691, 0.0001], ["Si", 0.9942, 0.7657, 0.999], ["Ge", 0.2774, 0.4851, 0.9982], ["Si", 0.4963, 0.2647, 0.003], ["Ge", 0.7891, 0.9795, 0.9962], ["Si", 0.4824, 0.776, 0.0015], ["Ge", 0.7781, 0.4737, 0.9988], ["O", 0.4835, 0.1199, 0.7766], ["O", 0.8931, 0.3644, 0.9825], ["O", 0.8455, 0.2917, 0.6375], ["O", 0.1967, 0.3097, 0.8884], ["O", 0.3478, 0.5159, 0.8213], ["O", 0.7228, 0.5557, 0.8572], ["O", 0.3372, 0.7678, 0.7871], ["Si", 0.008, 0.0406, 0.5429], ["O", 0.1955, 0.181, 0.8138], ["O", 0.051, 0.2376, 0.6911], ["O", 0.5122, 0.4664, 0.8961], ["Zr", 0.8303, 0.4134, 0.8866], ["Si", 0.5518, 0.1055, 0.5443], ["O", 0.5976, 0.6699, 0.6695], ["O", 0.4542, 0.7994, 0.5599], ["O", 0.8985, 0.3849, 0.4749], ["Si", 0.5637, 0.9934, 0.775], ["O", 0.0931, 0.4291, 0.5074], ["O", 0.533, 0.7022, 0.9609], ["Zr", 0.9582, 0.3428, 0.5444], ["O", 0.0946, 0.6131, 0.4666], ["Zr", 0.0712, 0.843, 0.623], ["Zr", 0.1087, 0.6294, 0.5389], ["O", 0.9962, 0.7476, 0.572], ["O", 0.0838, 0.2137, 0.9607], ["O", 0.3549, 0.4083, 0.6848], ["Zr", 0.2661, 0.5581, 0.6407], ["O", 0.3228, 0.935, 0.6809], ["Si", 0.6944, 0.371, 0.7436], ["Zr", 0.456, 0.8223, 0.689], ["O", 0.4787, 0.4646, 0.5041], ["O", 0.6508, 0.0418, 0.577], ["O", 0.0797, 0.7885, 0.7544], ["O", 0.4105, 0.0677, 0.5536], ["O", 0.6973, 0.0245, 0.7553], ["O", 0.5662, 0.2485, 0.5484], ["Zr", 0.1216, 0.6215, 0.9029], ["Zr", 0.618, 0.6284, 0.9101], ["Si", 0.7657, 0.4015, 0.6178], ["Zr", 0.5142, 0.4125, 0.567], ["Si", 0.9883, 0.8735, 0.7807], ["O", 0.2588, 0.755, 0.885], ["O", 0.1182, 0.4796, 0.668], ["O", 0.0619, 0.3547, 0.7722], ["O", 0.9501, 0.9987, 0.5914], ["Si", 0.2471, 0.0547, 0.668], ["O", 0.3813, 0.183, 0.9147], ["Zr", 0.3367, 0.6037, 0.7624], ["Zr", 0.4026, 0.8092, 0.8427], ["O", 0.9481, 0.7512, 0.6639], ["Si", 0.6659, 0.157, 0.9258], ["O", 0.588, 0.0972, 0.887], ["O", 0.0786, 0.6901, 0.9667], ["O", 0.1845, 0.9679, 0.949], ["O", 0.7865, 0.3861, 0.5653], ["O", 0.5527, 0.8871, 0.6383], ["Zr", 0.7183, 0.9465, 0.6251], ["Zr", 0.2579, 0.2074, 0.5688], ["Si", 0.0837, 0.2318, 0.9076], ["O", 0.901, 0.6009, 0.7267], ["O", 0.2497, 0.504, 0.9409], ["O", 0.5166, 0.6739, 0.8541], ["O", 0.8076, 0.7222, 0.5057], ["O", 0.8893, 0.8009, 0.8087], ["O", 0.5785, 0.0589, 0.4936], ["Zr", 0.9745, 0.1666, 0.6421], ["O", 0.3786, 0.6521, 0.6953], ["Zr", 0.0611, 0.6568, 0.7102], ["O", 0.2156, 0.7672, 0.507], ["O", 0.0263, 0.7836, 0.8843], ["O", 0.5149, 0.8933, 0.7415], ["Zr", 0.1581, 0.9114, 0.89], ["O", 0.6205, 0.4008, 0.6287], ["Zr", 0.2101, 0.3766, 0.8213], ["O", 0.6381, 0.3743, 0.7927], ["O", 0.9212, 0.9607, 0.7455], ["Zr", 0.5262, 0.4997, 0.6837], ["Zr", 0.556, 0.7068, 0.5986], ["Si", 0.9258, 0.3082, 0.7864], ["O", 0.2787, 0.1572, 0.7066], ["O", 0.6413, 0.5882, 0.5627], ["O", 0.8166, 0.0492, 0.6733], ["O", 0.5794, 0.2002, 0.967], ["O", 0.1059, 0.0126, 0.6594], ["O", 0.3983, 0.3643, 0.9817], ["Zr", 0.8225, 0.6454, 0.5636], ["Zr", 0.7904, 0.6616, 0.6822], ["O", 0.0772, 0.1008, 0.88], ["O", 0.9802, 0.9553, 0.4994], ["O", 0.9693, 0.3061, 0.896], ["O", 0.0755, 0.2583, 0.5921], ["O", 0.9538, 0.1715, 0.8054], ["O", 0.3063, 0.3472, 0.7631], ["Zr", 0.4338, 0.1197, 0.8569], ["O", 0.9431, 0.1667, 0.5298], ["O", 0.7269, 0.2753, 0.9061], ["O", 0.7433, 0.7781, 0.6039], ["O", 0.7305, 0.5115, 0.9456], ["O", 0.9595, 0.5318, 0.557], ["O", 0.8256, 0.304, 0.7469], ["O", 0.1291, 0.1025, 0.4566], ["O", 0.2745, 0.2472, 0.5048], ["O", 0.3803, 0.8702, 0.9862], ["O", 0.7009, 0.4922, 0.7127], ["Zr", 0.8591, 0.705, 0.8634], ["O", 0.7555, 0.0552, 0.9468], ["O", 0.07, 0.9631, 0.8148], ["O", 0.7439, 0.848, 0.6972], ["O", 0.8749, 0.3927, 0.8238], ["O", 0.7363, 0.7643, 0.9013], ["O", 0.2908, 0.123, 0.6254], ["O", 0.412, 0.308, 0.844], ["O", 0.9416, 0.5683, 0.8973], ["Si", 0.0746, 0.1095, 0.824], ["O", 0.1766, 0.5414, 0.745], ["Zr", 0.529, 0.4809, 0.8272], ["Zr", 0.3696, 0.3575, 0.9106], ["Si", 0.7954, 0.9706, 0.7196], ["O", 0.1367, 0.5178, 0.8511], ["O", 0.1724, 0.7093, 0.6583], ["O", 0.4497, 0.5611, 0.6181], ["Zr", 0.1657, 0.36, 0.7129], ["O", 0.5312, 0.9431, 0.8235], ["O", 0.3578, 0.3508, 0.5856], ["O", 0.2222, 0.566, 0.5792], ["O", 0.387, 0.912, 0.4771], ["O", 0.8112, 0.5404, 0.6303], ["O", 0.1553, 0.0436, 0.548], ["O", 0.5818, 0.3077, 0.7145], ["O", 0.5014, 0.5361, 0.7566], ["Zr", 0.3167, 0.9025, 0.5417], ["O", 0.6243, 0.6176, 0.4631], ["Zr", 0.4182, 0.243, 0.7334], ["O", 0.8985, 0.866, 0.98], ["O", 0.3166, 0.9741, 0.8616], ["O", 0.2224, 0.8387, 0.5913]]}, "structure_after_r2scan": {"lattice_angstrom": [[11.106, 0.0, 0.0], [0.0, 11.106, 0.0], [0.0, 0.0, 30.669]], "sites_fractional": [["Si", 0.0133, 0.0167, 0.4508], ["Ge", 0.2392, 0.2212, 0.4499], ["Si", 0.0404, 0.4546, 0.4693], ["Ge", 0.2034, 0.7166, 0.4494], ["Si", 0.4913, 0.9942, 0.4591], ["Ge", 0.7676, 0.283, 0.4664], ["Si", 0.5209, 0.5096, 0.4549], ["Ge", 0.7382, 0.7198, 0.4538], ["Si", 0.1232, 0.3697, 0.406], ["Ge", 0.3887, 0.1174, 0.4056], ["Si", 0.1072, 0.8691, 0.4057], ["Ge", 0.3741, 0.6171, 0.412], ["Si", 0.6244, 0.3708, 0.4095], ["Ge", 0.8675, 0.1373, 0.4124], ["Si", 0.6214, 0.875, 0.4118], ["Ge", 0.879, 0.6166, 0.4052], ["Si", 0.9978, 0.2447, 0.3631], ["Ge", 0.2462, 0.995, 0.3633], ["Si", 0.9967, 0.7447, 0.3601], ["Ge", 0.2477, 0.499, 0.3628], ["Si", 0.5058, 0.2514, 0.3623], ["Ge", 0.7474, 0.0024, 0.3653], ["Si", 0.499, 0.7491, 0.3656], ["Ge", 0.7434, 0.4947, 0.3627], ["Si", 0.1223, 0.125, 0.3169], ["Ge", 0.3778, 0.375, 0.3169], ["Si", 0.1223, 0.625, 0.3169], ["Ge", 0.3778, 0.875, 0.3169], ["Si", 0.6223, 0.125, 0.3169], ["Ge", 0.8778, 0.375, 0.3169], ["Si", 0.6223, 0.625, 0.3169], ["Ge", 0.8778, 0.875, 0.3169], ["Si", 0.0027, 0.0, 0.2716], ["Ge", 0.2472, 0.25, 0.2716], ["Si", 0.0027, 0.5, 0.2716], ["Ge", 0.2472, 0.75, 0.2716], ["Si", 0.5027, 0.0, 0.2716], ["Ge", 0.7472, 0.25, 0.2716], ["Si", 0.5027, 0.5, 0.2716], ["Ge", 0.7472, 0.75, 0.2716], ["Si", 0.1223, 0.375, 0.2263], ["Ge", 0.3778, 0.125, 0.2263], ["Si", 0.1223, 0.875, 0.2263], ["Ge", 0.3778, 0.625, 0.2263], ["Si", 0.6223, 0.375, 0.2263], ["Ge", 0.8778, 0.125, 0.2263], ["Si", 0.6223, 0.875, 0.2263], ["Ge", 0.8778, 0.625, 0.2263], ["Si", 0.0027, 0.25, 0.1811], ["Ge", 0.2472, 0.0, 0.1811], ["Si", 0.0027, 0.75, 0.1811], ["Ge", 0.2472, 0.5, 0.1811], ["Si", 0.5027, 0.25, 0.1811], ["Ge", 0.7472, 0.0, 0.1811], ["Si", 0.5027, 0.75, 0.1811], ["Ge", 0.7472, 0.5, 0.1811], ["Si", 0.1223, 0.125, 0.1358], ["Ge", 0.3778, 0.375, 0.1358], ["Si", 0.1223, 0.625, 0.1358], ["Ge", 0.3778, 0.875, 0.1358], ["Si", 0.6223, 0.125, 0.1358], ["Ge", 0.8778, 0.375, 0.1358], ["Si", 0.6223, 0.625, 0.1358], ["Ge", 0.8778, 0.875, 0.1358], ["Si", 0.0043, 0.0023, 0.0912], ["Ge", 0.2479, 0.2471, 0.0896], ["Si", 0.0027, 0.5042, 0.0898], ["Ge", 0.2458, 0.7472, 0.0916], ["Si", 0.5035, 0.0031, 0.0882], ["Ge", 0.7506, 0.2449, 0.0898], ["Si", 0.505, 0.5015, 0.0911], ["Ge", 0.7462, 0.7484, 0.0887], ["Si", 0.1247, 0.378, 0.0455], ["Ge", 0.3738, 0.1244, 0.041], ["Si", 0.1188, 0.8718, 0.0479], ["Ge", 0.3837, 0.6311, 0.0466], ["Si", 0.6258, 0.3758, 0.0468], ["Ge", 0.8885, 0.1264, 0.0431], ["Si", 0.6274, 0.8796, 0.0419], ["Ge", 0.8803, 0.6275, 0.0424], ["Si", 0.9918, 0.2739, 0.9998], ["Ge", 0.2574, 0.9691, 0.9993], ["Si", 0.9909, 0.7695, 0.9998], ["Ge", 0.2728, 0.4871, 0.0016], ["Si", 0.4931, 0.2679, 0.0032], ["Ge", 0.7847, 0.9805, 0.9964], ["Si", 0.4792, 0.7762, 0.002], ["Ge", 0.7729, 0.4742, 0.9993], ["O", 0.493, 0.1422, 0.7942], ["O", 0.8878, 0.3656, 0.982], ["O", 0.8339, 0.303, 0.6281], ["O", 0.1906, 0.3061, 0.8889], ["O", 0.3336, 0.5331, 0.8159], ["O", 0.7249, 0.566, 0.8593], ["O", 0.3592, 0.7823, 0.7759], ["Si", 0.9972, 0.0549, 0.5425], ["O", 0.1867, 0.1848, 0.8125], ["O", 0.0376, 0.2543, 0.6891], ["O", 0.5016, 0.4742, 0.8952], ["Zr", 0.8238, 0.4175, 0.8873], ["Si", 0.5366, 0.1138, 0.5462], ["O", 0.5755, 0.6743, 0.6725], ["O", 0.4117, 0.8089, 0.5696], ["O", 0.897, 0.4137, 0.475], ["Si", 0.5612, 0.0154, 0.7775], ["O", 0.0942, 0.383, 0.5121], ["O", 0.5271, 0.7003, 0.9612], ["Zr", 0.9448, 0.3551, 0.5495], ["O", 0.09, 0.5989, 0.4744], ["Zr", 0.0367, 0.8566, 0.6263], ["Zr", 0.0894, 0.6795, 0.5449], ["O", 0.9484, 0.753, 0.5806], ["O", 0.0732, 0.2126, 0.9603], ["O", 0.3229, 0.4391, 0.6833], ["Zr", 0.2447, 0.5797, 0.6407], ["O", 0.3007, 0.94, 0.6747], ["Si", 0.6739, 0.3712, 0.7445], ["Zr", 0.4352, 0.8478, 0.6963], ["O", 0.4731, 0.4629, 0.5012], ["O", 0.6325, 0.0448, 0.5789], ["O", 0.0724, 0.7884, 0.7558], ["O", 0.3965, 0.0738, 0.5551], ["O", 0.6957, 0.0388, 0.7584], ["O", 0.555, 0.2562, 0.5522], ["Zr", 0.1173, 0.6293, 0.9043], ["Zr", 0.6147, 0.6329, 0.9104], ["Si", 0.7481, 0.4176, 0.6174], ["Zr", 0.5008, 0.4242, 0.565], ["Si", 0.9805, 0.8765, 0.7808], ["O", 0.2542, 0.7598, 0.8791], ["O", 0.0939, 0.5013, 0.67], ["O", 0.0484, 0.3588, 0.7722], ["O", 0.9428, 0.0129, 0.591], ["Si", 0.2321, 0.0669, 0.6656], ["O", 0.3796, 0.2002, 0.9192], ["Zr", 0.3214, 0.613, 0.7557], ["Zr", 0.4023, 0.8116, 0.8371], ["O", 0.9178, 0.7695, 0.6683], ["Si", 0.6615, 0.1577, 0.9263], ["O", 0.5782, 0.0952, 0.8888], ["O", 0.0761, 0.6961, 0.9667], ["O", 0.1883, 0.9713, 0.9466], ["O", 0.7677, 0.4307, 0.5643], ["O", 0.5298, 0.8961, 0.6433], ["Zr", 0.6934, 0.9506, 0.6279], ["Zr", 0.2423, 0.2259, 0.5656], ["Si", 0.075, 0.2332, 0.9075], ["O", 0.876, 0.6151, 0.7296], ["O", 0.2411, 0.5089, 0.944], ["O", 0.5107, 0.6762, 0.8527], ["O", 0.7903, 0.7305, 0.5075], ["O", 0.8823, 0.8075, 0.8101], ["O", 0.568, 0.0702, 0.4954], ["Zr", 0.9629, 0.176, 0.6413], ["O", 0.3486, 0.682, 0.6923], ["Zr", 0.0374, 0.6616, 0.7101], ["O", 0.2061, 0.7772, 0.503], ["O", 0.0242, 0.7909, 0.8849], ["O", 0.4788, 0.9886, 0.7349], ["Zr", 0.1573, 0.9163, 0.8879], ["O", 0.6049, 0.4078, 0.6287], ["Zr", 0.2035, 0.3808, 0.821], ["O", 0.6218, 0.3903, 0.7935], ["O", 0.9123, 0.9597, 0.7445], ["Zr", 0.5058, 0.501, 0.6824], ["Zr", 0.5297, 0.7172, 0.6032], ["Si", 0.9124, 0.3112, 0.7865], ["O", 0.2688, 0.1588, 0.7065], ["O", 0.609, 0.6024, 0.5637], ["O", 0.8037, 0.052, 0.674], ["O", 0.5789, 0.2026, 0.9681], ["O", 0.0891, 0.0269, 0.6596], ["O", 0.3964, 0.3713, 0.9827], ["Zr", 0.7996, 0.6402, 0.5634], ["Zr", 0.7649, 0.6718, 0.685], ["O", 0.0692, 0.1031, 0.8789], ["O", 0.9731, 0.9666, 0.4996], ["O", 0.9631, 0.31, 0.8949], ["O", 0.0628, 0.2696, 0.5939], ["O", 0.943, 0.174, 0.805], ["O", 0.2971, 0.3495, 0.761], ["Zr", 0.4232, 0.1325, 0.8624], ["O", 0.9296, 0.1805, 0.5309], ["O", 0.7205, 0.2757, 0.9051], ["O", 0.7151, 0.7835, 0.606], ["O", 0.725, 0.5132, 0.9456], ["O", 0.9558, 0.5475, 0.5485], ["O", 0.8062, 0.3046, 0.7486], ["O", 0.1267, 0.1066, 0.4563], ["O", 0.2933, 0.2411, 0.502], ["O", 0.3781, 0.8696, 0.985], ["O", 0.6826, 0.4847, 0.7106], ["Zr", 0.8541, 0.7122, 0.8653], ["O", 0.7525, 0.056, 0.9463], ["O", 0.0641, 0.9679, 0.8132], ["O", 0.7136, 0.858, 0.7026], ["O", 0.8619, 0.3951, 0.8241], ["O", 0.7305, 0.7702, 0.9037], ["O", 0.2699, 0.14, 0.6233], ["O", 0.3904, 0.3247, 0.8452], ["O", 0.94, 0.5742, 0.8975], ["Si", 0.0651, 0.1138, 0.8231], ["O", 0.1561, 0.5494, 0.7467], ["Zr", 0.5064, 0.4899, 0.8274], ["Zr", 0.3553, 0.3733, 0.9131], ["Si", 0.7834, 0.9775, 0.7211], ["O", 0.1383, 0.5137, 0.8558], ["O", 0.1417, 0.729, 0.6577], ["O", 0.4286, 0.5674, 0.6197], ["Zr", 0.1539, 0.3754, 0.7122], ["O", 0.5404, 0.9235, 0.817], ["O", 0.3415, 0.3669, 0.5823], ["O", 0.1956, 0.5834, 0.5797], ["O", 0.3831, 0.9193, 0.4807], ["O", 0.7955, 0.5526, 0.6329], ["O", 0.1447, 0.0614, 0.5464], ["O", 0.5562, 0.3006, 0.719], ["O", 0.4826, 0.5413, 0.7495], ["Zr", 0.2954, 0.9164, 0.5407], ["O", 0.6205, 0.6138, 0.4613], ["Zr", 0.4051, 0.2214, 0.7421], ["O", 0.8944, 0.8678, 0.9801], ["O", 0.3212, 0.9783, 0.859], ["O", 0.1608, 0.8374, 0.5794]]}, "definitions": "The barrier for holes is the channel's valence edge less the insulator's, and that for electrons is the insulator's conduction edge less the channel's. By our own rule, the glass's valence edge passes over one filled level for every 20 anions, which in oxides usually puts it 0.2 to 0.7 eV under the highest, and with nitrogen can put it further. Its conduction edge passes over up to as many empty levels that are spread over fewer than ten atoms.", "run_times": ["r²SCAN and HSE06 on the channel's crystal in our DFT code (8 atoms): 40 s on 16 vCPUs (AMD EPYC).", "melt, quench and vibrations of the glass with PET-MAD, 6 runs (102 atoms): 1,764 to 1,959 s each on 4 vCPUs (AMD EPYC).", "r²SCAN relaxation of the glass in our DFT code, 6 runs (102 atoms): 129 to 312 s each on 16 vCPUs (AMD EPYC, Intel Xeon).", "levels of the glass in our DFT code, once with HSE06 and twice with dielectric-dependent PBE0, 6 runs (102 atoms): 191 to 314 s each on 16 vCPUs (AMD EPYC, Intel Xeon).", "melt and quench of the insulator on the channel with PET-MAD, 10 runs (224 atoms): 493 to 1,827 s each on 16 vCPUs (AMD EPYC, Intel Xeon).", "r²SCAN relaxation of the stack in our DFT code, 10 runs (224 atoms): 147 to 304 s each on 16 vCPUs (AMD EPYC, Intel Xeon)."]}